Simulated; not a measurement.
{"formula": "NiPdPtAu", "space_group": "P4mm", "property": "plasma frequency and Fermi velocity", "method": {"name": "r²SCAN", "program": "The DFT code and BoltzTraP2 26.3.1", "known_error": "In our tests on 28 metals, its plasma frequencies missed the measured ones by 13% in the median and were mostly too high, most of all in the magnets Fe and FeSn, at 1.7 and 2.6 times the measured."}, "notes": ["BoltzTraP2 interpolated the bands from 315 irreducible k-points. The sums over the Fermi surface are at 300 K, without spin–orbit coupling. The plasma frequency is Drude's, unscreened. All electrons are taken to have one mean free path λ, which isn't calculated. Correlations that make electrons heavier are left out.", "These are the figures of the magnetic order that is given, and can change much with that order.", "The remaining notes are on the crystal's structure and ground state.", "r²SCAN can give a metal moments that are too large, or that the real one lacks, and can choose the wrong order."], "structure": {"cell": {"a": 2.801, "c": 7.478}, "sites": [["Ni", "1a", 0, 0, 0], ["Pd", "1b", 0.5, 0.5, 0.2213], ["Pt", "1b", 0.5, 0.5, 0.7824], ["Au", "1a", 0, 0, 0.4982]], "relaxed_in": "r²SCAN", "starting_structure": "a calculated one from the Alexandria database"}, "values": {"plasma_frequency_eV": 6.21, "rms_fermi_velocity_1e5_m_per_s": 5.75, "resistivity_times_mean_free_path_1e-16_ohm_m2": 9.13, "lowest_plasma_frequency_eV": 5.65, "highest_plasma_frequency_eV": 6.47, "resistivity_times_mean_free_path_along_best_axis_1e-16_ohm_m2": 8.17, "resistivity_times_mean_free_path_along_worst_axis_1e-16_ohm_m2": 12.0, "spin_polarisation_of_current_percent": 41}, "ground_state": {"method": "r²SCAN", "program": "dft", "energy_above_hull_meV_per_atom": 70, "magnetic_order": "ferromagnetic"}, "notes_on_the_results": {"notes": ["The plasma frequency is 6.47 eV in the ab plane and 5.65 along c, with a root mean square of 6.21.", "The resistivity times λ is 8.17 × 10⁻¹⁶ Ω m² in the ab plane and 12.0 along c, with a harmonic mean of 9.13.", "The mean plasma frequency is 5.22 eV for the majority spin and 3.37 eV for the minority spin, which add in squares. In these sums the two spins have 0.15 and 0.50 states per eV and atom, with root-mean-square velocities of 10.1 and 3.56 × 10⁵ m/s. With one relaxation time, the current's spin polarisation is 41%, in favour of the majority spin."]}, "run_times": {"this_property": ["r²SCAN single point with band energies, 3 runs (4 atoms, 3,468 k-points, spin-polarised): from 19 s (bands at 140 k-points) to 24 s (bands at 320 k-points) on 16 vCPUs (AMD EPYC), summing to 63 s.", "BoltzTraP2, band interpolation and Boltzmann transport, 2 runs (4 atoms, 13 bands): 19 s (315 irreducible k-points) and 20 s (140 irreducible k-points) on 4 vCPUs (AMD EPYC).", "Together these used 19 vCPU-minutes."]}}